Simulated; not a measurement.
{"formula": "AuIn2", "space_group": "Fm-3m", "property": "the elastic constants, and the bulk, shear and Young's moduli", "method": {"name": "small strains, starting from the crystal as relaxed in MS2", "program": "VASP 6.6.1", "run_in": "MS2", "as_run": ["VASP strained the relaxed crystal, in MS2."], "in_general": "The cell is strained slightly along each independent direction, its atoms are relaxed, and the elastic constants are read from the stresses, in the ground state's own method and magnetic order. The moduli are Hill's means for a dense polycrystal at 0 K. They say how a perfect crystal gives at first, and nothing of when it yields or breaks. Our DFT code, VASP or ABINIT gives the forces and stresses, and our own scripts fit the constants to them. Outside our DFT code they also relax the atoms, and they correct VASP's stress for its cutoff."}, "notes": ["VASP strained the relaxed crystal, in MS2."], "values": {"bulk_modulus_in_GPa": 77, "shear_modulus_in_GPa": 25, "Young's_modulus_in_GPa": 66}, "structure": {"cell": {"a": 6.51}, "sites": [["Au", "4a", 0, 0, 0], ["In", "8c", 0.25, 0.25, 0.25]], "relaxed_in": "MS2", "starting_structure": "a measured one from the Crystallography Open Database"}, "notes_on_the_results": {"notes": ["Elastic constants in GPa (atoms relaxed under strains of about 2%): C₁₁ = 104, C₁₂ = 62.9, C₄₄ = 27.4.", "A polycrystal, by Hill's mean: bulk modulus 76.7 GPa, shear modulus 24.5 GPa, Young's modulus 66.5 GPa, Poisson's ratio 0.36."]}, "run_times": {"this_calculation": ["The learned potential PET-OMat, finite-difference Hessian to precondition DFT's relaxation for the elastic constants, 2 runs (3 atoms): 9 s each on 4 vCPUs (AMD EPYC).", "VASP, MS2 relaxation in a fixed cell for the elastic constants, 2 runs (3 atoms, 16×16×16 k-mesh, 3 steps): 15 to 17 min each on 16 vCPUs.", "Together these used 8.6 vCPU-hours."]}}